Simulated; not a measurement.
{"formula": "PrFe4P12", "space_group": "Im-3", "property": "relaxed structure and ground state", "method": {"name": "vdW-DF3-opt2", "program": "VASP 6.6.1", "in_general": "The crystal is relaxed with density functional theory in VASP, a plane-wave PAW code, using vdW-DF3-opt2, a nonlocal van der Waals functional, with spin. DFT starts from a learned potential's guess (PET-MAD or PET-OMat) where that lies near the starting structure, and from the starting structure too where the guess goes far. A few collinear magnetic orders are tried wherever a moment survives, and the relaxation keeps the starting symmetry unless such an order lowers it. All this is at 0 K, for perfectly ordered crystals, without zero-point energy, spin–orbit coupling or a Hubbard U. VASP gives the energies, forces and stresses, and our own optimiser moves the atoms and the cell, with the stress corrected for the finite cutoff.", "caveats": ["Holding 4f in the core can leave false steps in formation energy against La and Lu, which keep it in the valence. We haven't measured them in vdW-DF3-opt2. A frozen 4f shell overstates the lanthanides' contraction. In our r²SCAN tests against measured cells, insulators' volumes were typically 2% too large with Pr or Nd and 1 to 2% too small with Dy to Tm, against 0.5% too large with Y, La or Lu.", "Our PAW files hold the 4f electrons of Pr in the core, as those of a trivalent ion, so its 4f moments and levels are left out unless a method treats that shell by name."]}, "notes": ["Pr is calculated as trivalent, with its 4f electrons held in the core, so their moment and levels are left out.", "Holding 4f in the core can leave false steps in formation energy against La and Lu, which keep it in the valence. We haven't measured them in vdW-DF3-opt2. A frozen 4f shell overstates the lanthanides' contraction. In our r²SCAN tests against measured cells, insulators' volumes were typically 2% too large with Pr or Nd and 1 to 2% too small with Dy to Tm, against 0.5% too large with Y, La or Lu."], "structure": {"cell": {"a": 7.8}, "sites": [["Pr", "2a", 0, 0, 0], ["Fe", "8c", 0.25, 0.25, 0.25], ["P", "24g", 0, 0.1522, 0.3526]], "relaxed_in": "vdW-DF3-opt2", "starting_structure": "a measured one from the Crystallography Open Database", "before_relaxation": {"space_group": "Im-3", "cell": {"a": 7.813}, "sites": [["Pr", "2a", 0, 0, 0], ["Fe", "8c", 0.25, 0.25, 0.25], ["P", "24g", 0, 0.1508, 0.3521]]}}, "values": {"volume_Å3_per_atom": 13.96, "density_g_per_cm3": 5.15, "formation_energy_eV_per_atom": -0.677, "band_gap_eV": 0.0, "magnetic_order_without_4f_moments": "none"}, "measured": ["Measured at an unlisted temperature: a = 7.813 Å (Journal of Alloys and Compounds 323, 516, 2001; COD 1526596). The relaxed volume is 0.5% smaller. In the measured cell, the relaxed fractional coordinates put every atom within 0.02 Å of its measured place."], "notes_on_the_results": {"notes": ["Relaxed PrFe₄P₁₂: space group Im-3, 17 atoms in the primitive cell, 13.96 Å³ per atom, 5.15 g/cm³", "Neighbours: Pr has 12 P at 3.00 Å and 8 Fe at 3.38 Å [distorted PrP₁₂ icosahedron]. Fe has 6 P at 2.24 Å and 2 Pr at 3.38 Å [FeP₆ octahedron, angles 82 to 98°]. P has 2 Fe at 2.24 Å, 2 P at 2.30 and 2.37 Å and 1 Pr at 3.00 Å. The shortest Fe–Fe distance is 3.90 Å.", "Formation energy: −0.677 eV per atom, from double hcp Pr (space group P6_3/mmc), ferromagnetic bcc Fe (space group Im-3m) and black P (space group Cmce; measured enthalpies start from red P or else from white P, which lies higher).", "Magnetism: no moments. No lower state came from starting with parallel or opposed spins. Pr's 4f moment is left out, since its 4f electrons are held in the core.", "Band gap (vdW-DF3-opt2): none, so it is a metal. The density of states at the Fermi level, averaged over about 0.1 eV, is 0.40 per eV per atom."]}, "run_times": {"this_calculation": ["VASP, vdW-DF3-opt2 single point, 10 runs: from 42 s (17 atoms, 3×3×3 k-mesh, spin-polarised, light settings) to 4.3 min (34 atoms, 54 k-points, spin-polarised, light settings) on 32 vCPUs, summing to 21 min.", "The learned potential PET-OMat, finite-difference Hessian to precondition DFT's relaxation (17 atoms): 12 s on 4 vCPUs (AMD EPYC).", "VASP, vdW-DF3-opt2 relaxation (17 atoms, 5×5×5 k-mesh, 4 steps): 3.6 min on 32 vCPUs (Intel Xeon).", "VASP, vdW-DF3-opt2 single point with band energies (17 atoms, 6×6×6 k-mesh, bands at 35 k-points): 2.4 min on 32 vCPUs (AMD EPYC).", "Together these used 14 vCPU-hours."]}}